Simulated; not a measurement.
{"formula": "CuZnO(AsO4)", "space_group": "Pnnm", "property": "Bader charges", "method": {"name": "r²SCAN, with Bader's analysis of the density", "program": "our DFT code", "known_error": "In our tests on over 100 crystals, our DFT code's and VASP's mean charges of an element differed by 0.01 e in the median, and by about 0.3 e at most, in perchlorates, where our DFT code's match a calculation with all the electrons."}, "notes": ["Sites are numbered by element in the order of the structure's list, and are given only where an element's atoms differ by 0.05 e or more.", "A Bader charge is not an oxidation state: in a salt it's usually smaller, and in an alloy it also counts how the atoms share the space.", "Our own script averages the atoms' charges, and gives any maximum of the density on a bond between two like atoms of a non-metal or metalloid to those atoms.", "The remaining notes are on the crystal's structure and ground state.", "The gap of an oxide of Zn, Cd, In or tetravalent Sn in r²SCAN is often half the real one."], "values": {"mean_charges_e": {"Cu": 1.35, "Zn": 1.46, "As": 2.85, "O": -1.13}, "charges_of_unlike_sites_e": {"O1": -0.89, "O2": -1.13, "O3": -1.23, "O4": -1.21}, "mean_basin_volumes_Å3": {"Cu": 9.1, "Zn": 9.8, "As": 7.7, "O": 14.7}}, "structure": {"cell": {"a": 8.566, "b": 8.685, "c": 5.723}, "sites": [["Cu", "4e", 0, 0, 0.2451], ["Zn", "4g", 0.3514, 0.1109, 0], ["As", "4g", 0.272, 0.7466, 0], ["O", "4g", 0.1155, 0.0671, 0], ["O", "4g", 0.3755, 0.5723, 0], ["O", "4g", 0.4049, 0.8898, 0], ["O", "8h", 0.1617, 0.7518, 0.239]], "relaxed_in": "r²SCAN", "starting_structure": "a calculated one from the Alexandria database"}, "ground_state": {"method": "r²SCAN", "program": "our DFT code", "energy_above_hull_meV_per_atom": 51, "magnetic_order": "none"}, "notes_on_the_results": {"notes": ["The basins leave out 6% of the cell, where the density is under 0.001 electrons per bohr³."]}, "run_times": {"this_property": ["Our DFT code, r²SCAN single point with Bader charges (32 atoms, 90 k-points): 24 s on 16 vCPUs (AMD EPYC)."]}}